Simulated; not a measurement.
{"formula": "AgCo(SeO3)2", "space_group": "Pna2_1", "property": "orbital make-up of the electronic states", "method": {"name": "r²SCAN+U (U = 2.3 eV on Co), with Löwdin's projections of the states", "program": "our DFT code", "known_error": "In our tests on eleven compounds of Cr to Ni, VASP's U, which acts on other orbitals than our DFT code's, gave the d states 1 to 9 points more of the valence edge, in one made the lowest empty state another band's, and moved the d states' centre up by up to 0.4 eV and the anion's p down by up to 0.6 in the five where those were compared, while another choice of orbitals often changes a share by 10 to 60% of itself."}, "notes": ["Our DFT code projects the states on free atoms' orbitals, made orthogonal by Löwdin's method, and our own script averages over energy, so counts and shares are approximate.", "A shell's centre is the mean energy of the middle 80% of its filled states, over all its element's atoms, and its marks are the means around their 10% and 90% points. Its count includes its share of the bonds, so a formally empty shell has one too.", "What a shell has below the lowest energy that is counted, as in the 2s bands of N, O and F, is left out, so its count can be short.", "Energies are from the valence-band top, and states are counted down to −12 eV. A shell may have gaps between its marks, so its centre is a mean and needn't be a level. Weight in a distant band can pull a mark far out, and the centre too.", "The U lowers the filled states of the shell that it acts on and raises the empty ones, so these figures depend on its size.", "The shares of the highest filled and the lowest empty state are means over any states that are degenerate with them. Those within 0.3 eV can differ, since a flatter band nearby can outweigh that state.", "The rest of the states lies in shells that aren't named, such as most elements' outer s, or in no orbital, as between the atoms. Most metals' empty p shells aren't projected on, so their neighbours' counts and shares take in part of that weight.", "These states are calculated without spin–orbit coupling, which would split Se 4p.", "The remaining notes are on the crystal's structure and ground state.", "r²SCAN+U puts Cu's and Ag's filled d levels too high, so such a compound's gap is typically 0.8 to 1.5 eV too narrow, and can close."], "structure": {"cell": {"a": 13.573, "b": 5.105, "c": 7.454}, "sites": [["Ag", "4a", 0.1201, 0.1116, 0], ["Co", "4a", 0.1262, 0.7902, 0.4891], ["Se", "4a", 0.0335, 0.3062, 0.6794], ["Se", "4a", 0.2158, 0.2707, 0.3016], ["O", "4a", 0.0141, 0.5889, 0.5608], ["O", "4a", 0.0409, 0.091, 0.5005], ["O", "4a", 0.0865, 0.7553, 0.2393], ["O", "4a", 0.1652, 0.8341, 0.7367], ["O", "4a", 0.2103, 0.4889, 0.4798], ["O", "4a", 0.2376, 0.9888, 0.4166]], "relaxed_in": "r²SCAN+U (U = 2.3 eV on Co)", "starting_structure": "a guess, made by putting other elements into another crystal's structure, and relaxing or resizing it with learned potentials"}, "values": {"filled_shells": {"Ag 4d": {"electrons_per_atom": 9.9, "centre_eV": -1.71, "lower_mark_eV": -3.5, "upper_mark_eV": -0.5}, "Co 3d": {"electrons_per_atom": 7.1, "centre_eV": -2.63, "lower_mark_eV": -5.2, "upper_mark_eV": -0.9}, "Se 4p": {"electrons_per_atom": 2.1, "centre_eV": -5.61, "lower_mark_eV": -7.3, "upper_mark_eV": -1.6}, "O 2p": {"electrons_per_atom": 4.9, "centre_eV": -3.61, "lower_mark_eV": -7.0, "upper_mark_eV": -1.0}}, "shares_within_0.3_eV_of_the_valence_band_top_percent": {"O 2p": 41, "Ag 4d": 36, "Co 3d": 8, "Se 4p": 7, "the rest": 8}, "shares_within_0.3_eV_of_the_conduction_band_bottom_percent": {"Co 3d": 67, "O 2p": 17, "Se 4p": 4, "Ag 4d": 1, "the rest": 11}, "shares_of_the_highest_filled_state_percent": {"O 2p": 40, "Ag 4d": 29, "Co 3d": 12, "Se 4p": 9, "the rest": 10}, "shares_of_the_lowest_empty_state_percent": {"Co 3d": 65, "O 2p": 13, "Se 4p": 5, "Ag 4d": 1, "the rest": 17}}, "ground_state": {"method": "r²SCAN+U", "program": "our DFT code", "energy_above_hull_meV_per_atom": 12, "magnetic_order": "none"}, "run_times": {"this_property": ["Our DFT code, r²SCAN+U single point with density of states (40 atoms, 60 k-points, 352-point k-mesh for the density of states): 2.5 min on 16 vCPUs (AMD EPYC)."]}}